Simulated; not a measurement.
{"fragment": "SiH2Cl", "formula": "SiH2Cl", "face": "δ-Ni₂Si(100)", "about": "Part of a network of reactions for the thermal atomic layer deposition of Ni2Si on itself. The slab was cut from the crystal at rev-vdW-DF2's lattice (a = 5.016, b = 3.715, c = 7.040 Å), and is 6.9 Å thick, with its lowest 44% of atoms held and Ni outermost. In rev-vdW-DF2 it had the lowest surface energy, by only 1 to 3%, of 57 endings of 9 low-index faces that aren't polar, each in its smallest cell, at chemical potentials midway between those of the film's equilibria with its two neighbouring solids. In rev-vdW-DF2's tests of this slab with Cl, CO and an adatom, a finer k-mesh than the energies' moved an energy of adsorption by up to 0.007 eV (0.5%), a wider cell (where the site was the same) by 0.009 eV (0.7%), and more held layers by 0.07 eV (5.0%), where the percentages are of those energies' mean size. The film is taken to be this form of the crystal, though it may grow in another, or be amorphous.", "method": "Plane-wave PAW DFT. rev-vdW-DF2 made the structures and vibrations, from starts that learned potentials proposed, and r²SCAN+rVV10, optB88-vdW and RPBE are single points on those structures. optB88-vdW is close kin to rev-vdW-DF2, so their agreement shows little, and RPBE has no dispersion, so it binds large fragments too weakly. A star marks what is adsorbed. Each fragment is alone in its cell on a clean face, where a film that grows is crowded and rough. Energies are electronic, with no zero-point energy unless they say so. The slab is Ni48Si24, with its lowest 32 atoms held, in a cell of 1.05 nm² by 22.5 Å, with a dipole correction. Its k-mesh is 2×2 shifted for structures and 3×3 for energies, which are extrapolated from a Gaussian smearing of 0.2 eV. Each energy had a search for lower electronic states. rev-vdW-DF2's also tested for a magnet, and the other methods have spin only where it found one. Free molecules and solids were relaxed in rev-vdW-DF2 too, in cells and meshes of their own, and each method has one cutoff for them and the slab. Atoms count as bonded within 1.22 times the sum of their covalent radii plus 0.1 Å, and hollows of different stacking aren't told apart. Wavenumbers are with the slab held still, so by the reduced mass the stretch of a bond to one of its atoms is too low, by up to about half where that atom is much the lighter.", "search": "The learned potential PET-MAD relaxed 40 starts, which were made by docking it at random sites. It then tried 16 changes to the lowest. Another learned potential relaxed 96 more starts. DFT relaxed 4 of the proposed structures.", "known_errors": ["Against 9 binding energies of H, O and small molecules on Ru, Rh and Ir, derived from measurements, the mean absolute error was 0.33 eV (29% of the mean size) in rev-vdW-DF2, 0.49 (43%) in r²SCAN+rVV10, 0.33 (29%) in optB88-vdW and 0.29 (25%) in RPBE. In rev-vdW-DF2, all of them were too strong. RPBE's error is mostly that of NH₃ and two alkanes, which it binds too weakly or not at all. In rev-vdW-DF2, 7 differences between them of over 0.2 eV (0.61 on average) were 25% off, and 100% had the right sign. So rev-vdW-DF2 missed our pass mark (0.2 eV and 25%, with differences under 50% off and 85% right in sign). Trends between faces are barely tested. No measured case had a halogen, a precursor or a large ligand, or was on Mo or a compound.", "A random 75 early fragments were searched again, about three times as hard and from another seed. In rev-vdW-DF2 that found a state over 0.1 eV lower (3% of a mean formation energy) in 6 of them, by at most 0.8 eV. The larger ones among them had had about 50 to 65 starts on PET-MAD, where later ones have 112."], "first_starts_that_became_something_else_on_PET-MAD": {"SiH2* + Cl*": 1}, "formation_energy_eV": {"reaction": "SiH4(g) + HCl(g) → SiH2Cl* + 1.5 H2(g)", "rev-vdW-DF2": -2.7, "r²SCAN+rVV10": -3.06, "optB88-vdW": -2.51, "RPBE": -1.93, "range": "1.13 eV, 44% of their mean size (0.55 eV without RPBE)", "signs": "agree"}, "in_rev-vdW-DF2": {"bonded": "Si to 3 Ni and 1 Si; H to 1 Ni (×2)", "bonds_to_the_slab_Å": {"Si1–Ni(s)": [2.22, 2.22, 2.43], "Si1–Si(s)": [2.93], "H2–Ni(s)": [1.63], "H3–Ni(s)": [1.63]}, "own_bonds_Å": {"Si1–H2": 1.66, "Si1–H3": 1.66, "Si1–Cl4": 2.07}, "bader_charge_e": 0.07, "bader_charges_e": {"Si1": 1.79, "H2": -0.49, "H3": -0.49, "Cl4": -0.74}, "work_function_eV": {"clean": 4.95, "with_it": 5.08}, "d_band_centre_of_the_bonded_atoms_when_clean_eV": -1.52, "largest_move_of_a_slab_atom_Å": 0.36, "wavenumbers_cm-1": "64 87 167 228 295 526 527 576 1036 1137 1517 1521", "poses_and_their_eV_above_it_on_the_structures_mesh": [["Si to 3 Ni and 1 Si; H to 1 Ni (×2)", 0.0], ["Si to 3 Ni; H to 1 Ni; Cl to 1 Ni", 0.11], ["Si to 2 Ni and 1 Si; H to 1 Ni (×2)", 0.24], ["Si to 2 Ni and 1 Si; H to 1 Ni; Cl to 1 Ni", 0.26]], "structure_Å": "Si1 0.00 0.00 1.09; H2 1.57 -0.17 1.59; H3 -0.25 1.56 1.59; Cl4 -1.06 -1.12 2.48; Ni(s) -0.19 -0.20 -1.32; Si(s) 1.42 1.50 -0.98; Ni(s) -0.79 1.81 0.06; Ni(s) 1.85 -0.70 0.06"}, "run_times": ["a search for a fragment's poses with the learned potential PET-MAD (76 atoms): 160 s on 16 vCPUs (AMD EPYC).", "relaxations with a learned potential, and not DFT (76 atoms): 13 s on one shared H100.", "rev-vdW-DF2 relaxation of a slab, 5 runs (72 to 76 atoms): 23 to 92 s each on 16 vCPUs (AMD EPYC, Intel Xeon).", "rev-vdW-DF2 single point on a slab, with a search for lower electronic states, 3 runs (72 to 76 atoms): 21 to 336 s each on 16 vCPUs (AMD EPYC).", "r²SCAN+rVV10 single point on a slab, with a search for lower electronic states, 2 runs (72 to 76 atoms): 89 to 110 s each on 16 vCPUs (AMD EPYC).", "optB88-vdW single point on a slab, with a search for lower electronic states, 2 runs (72 to 76 atoms): 32 to 63 s each on 16 vCPUs (AMD EPYC).", "RPBE single point on a slab, with a search for lower electronic states, 2 runs (72 to 76 atoms): 26 to 47 s each on 16 vCPUs (AMD EPYC).", "rev-vdW-DF2 force constants of an adsorbate by finite differences in the DFT code (76 atoms): 325 s on 16 vCPUs (AMD EPYC)."]}